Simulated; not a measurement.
{"formula": "PbZrV2O8", "space_group": "P-3m1", "property": "effective masses", "method": {"name": "r²SCAN without spin–orbit coupling or phonons, as the bare bands' conductivity masses, averaged over each edge's carriers at 300 K", "program": "The DFT code and BoltzTraP2 26.3.1", "known_error": "In our tests against HSE06 with spin–orbit coupling, r²SCAN's mean masses were 8% off for the electrons of 12 semiconductors and 13% off for the holes of nine, which were mostly too light."}, "notes": ["A carrier's mass is the harmonic mean over directions.", "The distance to the next band is the least at one k-point, among the states within 0.1 eV of the edge.", "Spin–orbit coupling on its heavy atoms can change the masses markedly.", "The remaining notes are on the crystal's structure and ground state.", "In our tests on thirteen oxides of pentavalent V, the gap in r²SCAN was from 13% narrower than the measured one to 30% wider, and more often wider."], "caution": "Some of these results are doubtful; see the notes after them.", "values": {"electron_mass_mₑ": 1.6, "electron_masses_by_direction_mₑ": {"in the ab plane": 1.1, "along c": 13}, "electron_density_of_states_mass_mₑ": 3.9, "effective_density_of_conduction_states_at_300_K_per_cm3": 1.9e+20, "conduction_bottom_at": "Γ", "distance_to_the_next_conduction_band_eV": 0.0, "hole_mass_mₑ": 1.9, "hole_masses_by_direction_mₑ": {"in the ab plane": 2.1, "along c": 1.6}, "hole_density_of_states_mass_mₑ": 5.5, "effective_density_of_valence_states_at_300_K_per_cm3": 3.2e+20, "valence_top_at": "Γ", "distance_to_the_next_valence_band_eV": 0.06}, "structure": {"cell": {"a": 5.638, "c": 6.892}, "sites": [["Pb", "1a", 0, 0, 0], ["Zr", "1b", 0, 0, 0.5], ["V", "2d", "1/3", "2/3", 0.2288], ["O", "2d", "1/3", "2/3", 0.9924], ["O", "6i", 0.1644, 0.8356, 0.3078]], "relaxed_in": "r²SCAN", "starting_structure": "a calculated one from the Alexandria database"}, "ground_state": {"method": "r²SCAN", "program": "dft", "energy_above_hull_meV_per_atom": 32, "magnetic_order": "none"}, "notes_on_the_results": {"notes": ["Two bands meet at the conduction bottom, to within 5 meV.", "HSE06 puts the valence top at H, so the holes' masses may differ from these.", "With spin–orbit coupling the conduction bottom is at A, so the electrons' masses may differ from these.", "With spin–orbit coupling the valence top is at H, so the holes' masses may differ from these."]}, "run_times": {"this_property": ["r²SCAN single point with band energies, 3 runs (12 atoms, 4×4×4 k-mesh): from 8 s (bands at 1 k-point) to 20 s (bands at 62 k-points) on 4 vCPUs (Intel Xeon), summing to 39 s.", "r²SCAN single point with band energies, 4 runs (12 atoms, 4×4×4 k-mesh): from 8 s (bands at 217 k-points) to 31 s (bands at 320 k-points) on 16 vCPUs (Intel Xeon), summing to 73 s.", "BoltzTraP2, band interpolation and Boltzmann transport (12 atoms, 10 bands, 546 irreducible k-points): 19 s on 4 vCPUs (Intel Xeon).", "Together these used 23 vCPU-minutes."]}}